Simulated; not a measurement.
{"formula": "V6RuIr", "space_group": "Amm2", "property": "Bader charges", "method": {"name": "r²SCAN, with Bader's analysis of the density", "program": "our DFT code", "known_error": "In our tests on over 100 crystals, our DFT code's and VASP's mean charges of an element differed by 0.01 e in the median, and by about 0.3 e at most, in perchlorates, where our DFT code's match a calculation with all the electrons."}, "notes": ["Sites are numbered by element in the order of the structure's list, and are given only where an element's atoms differ by 0.05 e or more.", "A Bader charge is not an oxidation state: in a salt it's usually smaller, and in an alloy it also counts how the atoms share the space.", "Our own script averages the atoms' charges, and gives any maximum of the density on a bond between two like atoms of a non-metal or metalloid to those atoms.", "Electrons between the atoms, as in an electride, count as an atom's unless the density has a maximum there.", "The values leave out spin–orbit coupling."], "values": {"mean_charges_e": {"V": 0.6, "Ru": -1.5, "Ir": -2.11}, "charges_of_unlike_sites_e": {"V1": 0.37, "V2": 0.36, "V3": 0.71, "V4": 0.73}, "mean_basin_volumes_Å3": {"V": 10.9, "Ru": 18.9, "Ir": 21.4}}, "structure": {"cell": {"a": 4.202, "b": 5.976, "c": 8.427}, "sites": [["V", "2a", 0, 0, 0], ["V", "2b", 0.5, 0, 0.2467], ["V", "4d", 0, 0.2419, 0.2479], ["V", "4e", 0.5, 0.2458, 0.9993], ["Ru", "2a", 0, 0, 0.499], ["Ir", "2b", 0.5, 0, 0.7503]], "relaxed_in": "r²SCAN", "starting_structure": "a calculated one from the Alexandria database"}, "ground_state": {"method": "r²SCAN", "program": "our DFT code", "energy_above_hull_meV_per_atom": 40, "magnetic_order": "none"}, "run_times": {"this_property": ["Our DFT code, r²SCAN single point with Bader charges (8 atoms, 900 k-points): 54 s on 4 vCPUs (AMD EPYC)."]}}